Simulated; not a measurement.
{"film": "amorphous In–Ga oxide (In:Ga = 1:2)", "defect": "one added H", "method": "Plane-wave PAW DFT in VASP 6.6.1, with the potentials In_d, Ga_d_GW, Zn, O and H, at 450 eV, in a periodic amorphous cell of about 72 metal atoms, made self-consistent at the one k-point (¼, ¼, ¼). Each run begins with a rough one in PBEsol, which in a charged cell gives a BRMIX warning, as it starts from neutral atoms. Every run is a single point at a structure that r²SCAN relaxed in our DFT code, in a cell that a learned potential had quenched. A defect's structure is a minimum from a search about one site. It needn't be the lowest there, nor its charge the stable one. The cell has one defect for about 100 O, and a uniform background cancels any charge. Its O are matched to the perfect film's by the least movement, which also names any vacant site, and a distance from the defect is from the nearest of that site and its H. r²SCAN and LAK are meta-GGAs, and HSE06 is a screened hybrid. A shift is a core electron's binding energy, as XPS sees it, less its element's mean in the perfect cell. An initial-state shift has no hole, and is that of the depth of r²SCAN's 1s level, for the metals too. A shift with the hole comes from the cost in total energy of taking an electron from one atom's O 1s, In 3d, Ga 2p or Zn 2p shell and out of the cell, while the valence electrons relax, without spin, and the atoms and the other core electrons are held. That cost less the 1s level's depth is set against its mean over eight O, or two atoms of that metal, drawn at random from the perfect cell, and the difference is added to the initial-state shift. A defect's cell is aligned with the perfect one on the levels of the half of the atoms that lie furthest from the defect. The atoms described are any hydroxyl's O, the nearest metal to any H on metal and, where electrons are trapped, the nearby metal or pair of metals whose spheres gain most s electrons in r²SCAN. Beside an H, those must also match the metals that hold the electrons in our DFT code. If that leaves no O or no metal, the most changed one is added, which is that within 4 Å whose 1s level the defect moves most, up or down. In, Ga and Zn count as bonded to O within 2.65, 2.35 and 2.5 Å, and to H within 2.45, 2.2 and 2.25, and H to O within 1.3.", "film's_making": "The film is modelled by 8 cubic, periodic and stoichiometric cells of 180 atoms, with no surface and no hydrogen of their own. A learned potential cooled each from a melt, at 10 K/ps from 1,900 to 700 K, at no pressure. r²SCAN relaxed the cells to zero pressure, though a cube keeps a shear stress of about 1 GPa, and aged them: it put a vacancy (neutral, and +2) or a proton at each O, or a hydride beside each metal atom, relaxed, undid that and relaxed again, and kept any form that was over 0.04 eV lower with no O–O or metal–metal bond. A wider search can still find lower ones. A sputtered or ALD film isn't made so, and its structure may differ.", "known_errors": "An initial-state shift can have the wrong sign beside a defect: in our first 450 or so defects, r²SCAN's hole added 0.4 to 1.0 eV at a hydroxyl, and took 0.3 to 1.0 eV from a metal with trapped electrons, 0.2 ± 0.1 from a hydride's metal and 0.1 ± 0.2 from an O beside a vacancy. Beside a charged defect that was alone, with no free carriers, the shifts would be roughly 0.2 eV higher for each positive charge and lower for each negative one, which can be 100% of them, and that isn't added. The few drawn atoms leave the zero of the shifts with a hole unsure by about 0.04 eV, or 8% of a shift of 0.5 eV. In five defects' cells, a cutoff of 600 eV or four k-points moved r²SCAN's shifts by at most 0.01 eV, or 2% of their mean size. Between gases, such shifts were within about 5% of those of PySCF with all electrons, though each metal had only two or three gases. No larger cell was tried, and no second code has repeated a film.", "lab_check": "Against hydroxyls' measured O 1s shifts in eight crystalline hydroxides and oxyhydroxides, r²SCAN's were 14% (0.16 eV) off on average, mostly too small, which passes our bar of 25%. LAK's and HSE06's were 12% off. In amorphous InGaZnO₄, ZnGa₂O₄ and ZnAl₂O₄, seven separations of O 1s from a metal's line, less the same in that metal's own oxide, were 92% (0.23 eV) off in r²SCAN, which misses that bar, though the sources themselves scatter by 0.1 to 0.3 eV. The shifts of metal–metal bonds in GaSe and InSe had the right sign and were 33% too small, but are too few for a test. No shift at a vacancy or a hydride was checked.", "series": "XPS shifts: added H atoms in amorphous In–Ga oxide (In:Ga = 1:2)", "cell": {"name": "cell 1, site 140", "atoms_with_no_defect": "In24 Ga48 O108", "side_Å": 13.02, "film's_density_g/cm³": 5.82}, "charge": "+1", "hydrogen_is": "a hydroxyl", "atoms_within_4_Å_of_the_defect_or_described_below,_by_their_numbers_in_this_cell,_xyz_in_Å": "H 180: 0.00 0.00 0.00; O 78: 0.26 0.34 0.87; O 109: -0.26 -1.24 -1.50; Ga 55: -1.02 -0.28 2.17; O 114: 0.25 2.13 -1.10; Ga 47: -0.06 2.35 0.69; O 158: -2.22 -1.08 0.86; Ga 40: -1.56 -2.16 -0.45; Ga 59: 1.59 -1.85 -1.33; Ga 29: 1.93 1.55 -1.62; O 111: -1.73 1.97 1.51; O 76: 2.68 -0.25 -1.46; O 97: 2.24 -2.12 0.41; O 131: 0.12 -1.77 2.68; Ga 60: -0.04 -0.41 -3.26; Ga 33: 1.94 -1.59 2.17; O 147: -0.54 -3.44 0.47; O 151: 1.32 2.75 1.88; O 89: -1.36 1.15 -3.26; O 113: 1.33 0.90 -3.36; O 140: -0.38 0.70 3.68; O 145: 3.20 1.98 -0.34; O 138: 2.44 -0.02 2.94", "about_this_form": ["The film doesn't go back once this defect is undone, so its changes include a lasting rearrangement."], "atoms": [{"line": "O 1s of atom 78", "is": "a hydroxyl's O", "neighbours_(and_how_many_O_each_metal_has)": "Ga at 1.92 Å (5 O), Ga at 2.04 Å (5 O); H at 0.973 Å", "from_the_defect_Å": 0.97, "in_the_perfect_film": "Ga at 1.84 Å (5 O), Ga at 1.93 Å (5 O), Ga at 2.07 Å (5 O)", "moved_from_there_Å": 0.43, "initial-state_shift_in_r²SCAN_eV": 0.18, "of_which_the_change_from_the_perfect_film_eV": 0.8, "shift_with_the_hole_eV": {"r²SCAN": 0.98, "LAK": 1.1, "HSE06": 0.96}}, {"line": "Ga 2p of atom 55", "is": "the most changed metal within 4 Å", "neighbours": "O at 1.91, 1.92, 1.94, 1.95 and 1.99 Å; nearest metal Ga at 2.92 Å", "from_the_defect_Å": 2.41, "in_the_perfect_film": "O at 1.84, 1.89, 1.89, 1.96 and 2.27 Å; nearest metal Ga at 2.93 Å", "moved_from_there_Å": 0.5, "initial-state_shift_in_r²SCAN_eV": -0.19, "of_which_the_change_from_the_perfect_film_eV": -0.32, "shift_with_the_hole_eV": {"r²SCAN": -0.15, "LAK": -0.1, "HSE06": -0.17}}], "other_atoms_within_4_Å": {"columns": "the atom (and its neighbours), its distance from the defect in Å, its initial-state shift in r²SCAN, and the change in that from the perfect film, in eV", "rows": ["O 109 (Ga3) 1.97 0.79 0.16", "O 114 (InGa2) 2.41 -0.13 0.34", "Ga 47 (5 O) 2.45 -0.28 0.18", "O 158 (InGa2) 2.61 0.12 -0.40", "Ga 40 (4 O) 2.71 0.28 0.02", "Ga 59 (5 O) 2.78 0.19 0.08", "Ga 29 (5 O) 2.96 -0.02 0.05", "O 111 (InGa2, was InGa3) 3.02 0.11 -0.08", "O 76 (InGa3) 3.07 -0.18 -0.04", "O 97 (InGa2) 3.11 -0.06 0.15", "O 131 (Ga3) 3.21 0.30 0.05", "Ga 60 (5 O) 3.28 0.25 0.09", "Ga 33 (4 O) 3.32 0.08 0.04", "O 147 (Ga3) 3.52 0.51 0.13", "O 151 (InGa2) 3.59 -0.26 0.00", "O 89 (In2Ga2) 3.71 0.04 0.16", "O 113 (In2Ga2) 3.73 -0.08 -0.06", "O 140 (In2Ga2) 3.77 -0.29 -0.43", "O 145 (Ga3) 3.78 0.00 -0.02", "O 138 (InGa2) 3.82 -0.09 -0.06"]}, "initial-state_shifts_in_r²SCAN_of_the_cell's_107_O_other_than_a_hydroxyl's": {"mean_change_from_the_perfect_film_of_the_14_within_4_Å_eV": -0.01, "greatest_eV": {"here": 0.81, "at_the_same_sites_in_the_perfect_film": 0.63}, "number_over_+0.8_eV": {"here": 1, "at_the_same_sites_in_the_perfect_film": 0}}, "rough_addition_to_the_shifts_beside_the_defect_if_it_were_alone,_with_no_background_or_free_carriers,_as_a_point_charge_in_the_film's_calculated_static_permittivity_eV": 0.2, "mean_seconds_for_one_hole_on_16_vCPUs,_with_the_last_two_starting_from_r²SCAN's_orbitals": {"the start in PBEsol": 244, "r²SCAN": 396, "LAK": 530, "HSE06": 2568}, "run_times": ["r²SCAN ground state, with core levels and field gradients, in VASP, 2 runs (180 to 181 atoms): 533 to 917 s each on 16 vCPUs (AMD EPYC).", "single points with a core hole in r²SCAN, then LAK, then HSE06, in VASP, 2 runs (181 atoms): 3,338 to 4,139 s each on 16 vCPUs (Intel Xeon).", "LAK ground state, with core levels and field gradients, in VASP (181 atoms): 784 s on 16 vCPUs (Intel Xeon).", "HSE06 ground state, with core levels and field gradients, in VASP (181 atoms): 2,593 s on 16 vCPUs (AMD EPYC)."]}